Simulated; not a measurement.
{"formula": "Na3Tl2InO6", "space_group": "C2/m", "property": "effective masses", "method": {"name": "r²SCAN without spin–orbit coupling or phonons, as the bare bands' conductivity masses, averaged over each edge's carriers at 300 K", "program": "The DFT code and BoltzTraP2 26.3.1", "known_error": "We have no test on bands as narrow as its holes', whose masses depend strongly on the functional, and whose real carriers often hop as small polarons, while in our tests the electrons' masses of 12 semiconductors were 8% off HSE06's."}, "notes": ["A carrier's mass is the harmonic mean over directions.", "The distance to the next band is the least at one k-point, among the states within 0.1 eV of the edge.", "Spin–orbit coupling on its heavy atoms can change the masses markedly.", "Coordinates of k are in the reciprocal axes of the conventional cell.", "The remaining notes are on the crystal's structure and ground state.", "The gap of an oxide of Zn, Cd, In or tetravalent Sn in r²SCAN is often half the real one."], "caution": "Some of these results are doubtful; see the notes after them.", "structure": {"cell": {"a": 5.762, "b": 9.973, "c": 5.793, "beta": 109.44}, "sites": [["Na", "2a", 0, 0, 0], ["Na", "4g", 0, 0.3327, 0], ["Tl", "4h", 0, 0.1667, 0.5], ["In", "2d", 0, 0.5, 0.5], ["O", "4i", 0.2524, 0, 0.7205], ["O", "8j", 0.2346, 0.3392, 0.7224]], "relaxed_in": "r²SCAN", "starting_structure": "a calculated one from the Alexandria database"}, "values": {"electron_mass_mₑ": 0.29, "electron_masses_by_direction_mₑ": {"along b": 0.27, "along a": 0.27, "normal to the ab plane": 0.33}, "electron_density_of_states_mass_mₑ": 0.28, "effective_density_of_conduction_states_at_300_K_per_cm3": 3.7e+18, "conduction_bottom_at": "Γ", "distance_to_the_next_conduction_band_eV": 3.26, "hole_mass_mₑ": 3.8, "hole_masses_by_direction_mₑ": {"along b": 2.6, "along a": 3.2, "normal to the ab plane": 11}, "hole_density_of_states_mass_mₑ": 7.5, "effective_density_of_valence_states_at_300_K_per_cm3": 5.1e+20, "valence_top_at": "zone-boundary point k = (0, 0, 0.5)", "distance_to_the_next_valence_band_eV": 0.0}, "ground_state": {"method": "r²SCAN", "program": "dft", "energy_above_hull_meV_per_atom": 3, "magnetic_order": "none"}, "notes_on_the_results": {"notes": ["A check of the slopes at some points suggests that the interpolation makes the holes about 12% too heavy."]}, "run_times": {"this_property": ["r²SCAN single point with band energies (12 atoms, 63 k-points, bands at 100 k-points): 18 s on 4 vCPUs (Intel Xeon).", "r²SCAN single point with band energies, 4 runs (12 atoms, 63 k-points): from 6 s (bands at 300 k-points) to 17 s (bands at 257 k-points) on 16 vCPUs, summing to 50 s.", "BoltzTraP2, band interpolation and Boltzmann transport (12 atoms, 6 bands, 617 irreducible k-points): 12 s on 4 vCPUs (Intel Xeon).", "Together these used 15 vCPU-minutes."]}}